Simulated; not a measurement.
{"material": "amorphous SiO₂/largely crystalline HfO₂ with an oxide layer of 75% Po and 25% Dy", "family": "dipole layers between amorphous silica and largely crystalline hafnia", "design": {"dopant": "Dy", "codopant": "Po", "share": 75}, "added_cations_1e14_per_cm2": {"Dy": 1.81, "Po": 5.44}, "method": "Learned potentials made this structure. NEP89 quenched the two films, and PET-MAD relaxed them, and then, with every mass set to 25 u, melted the middle of the stack at 5000 K, held it at 3200 K for 4.5 ps, cooled it to 1400 K in 9 ps and then to 100 K, and relaxed it. r²SCAN in our DFT code at 500 eV (PAW, Γ point, dipole correction) then relaxed it for up to 12 steps, towards 0.12 eV/Å. Atoms tagged 0 stayed where the potentials put them, and those tagged 2 moved as one body. The undoped stacks' and crystalline oxides' values were calculated beforehand in our DFT code, with the same PAW files. A threshold shift is the vacuum step of a blank, which is the same stack with a layer of HfO₂, less this stack's. The learned potential is poor for open 4f shells, so it melted Y in place of Dy, and only the DFT relaxation tells the two apart. There Dy is trivalent, with its 4f electrons held in the core, so their levels are left out of the gap.", "check_against_measurements": "This method missed its check: for six elements, differences between mean shifts were 0.32 V off, where 0.25 was allowed and predicting no change gives 0.44. That supports a large change's direction, and not its size. The other quantities are unchecked. Measured with Dy alone, in other stacks: about −0.25 V from a 1 nm cap, of which an unknown share reached the interface (Van Elshocht et al., Journal of Vacuum Science and Technology B 27, 209, 2009). No measured shift was compared for Po.", "limits": "There is no silicon channel, gate metal or fixed charge, and the layer was put at the interface by hand. The potentials have no explicit long-range electrostatics. PET-MAD's energies favour large dipoles more than r²SCAN's do, so it probably exaggerates differences between layers. The slab's free faces can set its gap. The melt's height is fixed by an assumed volume for each oxide, which the added thickness mostly repeats.", "note": "This is one small glass. Its step scatters from glass to glass by 0.6 to 1.2 V, depending on the layer, so only the mean of many is a prediction. A state's shares are as our DFT code divides it among the atoms, and another division would give other shares.", "caution": "Some of these results are doubtful; see the notes after them.", "zero_of_the_shifts": "The blank only adds HfO₂ to HfO₂, which should shift nothing, yet its vacuum step lies 0.26 ± 0.05 V from that of the stack with no layer, for an unknown cause. So the zero of these shifts is unsure by about that much, and those from the blank were mostly more negative than the measured ones.", "threshold_shift_of_all_cells_V": {"mean": -0.756, "standard_error": 0.068, "cells": 127, "mean_from_the_stack_with_no_layer": -0.495}, "r2SCAN": {"vacuum_step_hafnia_less_silica_eV": -0.518, "slab_gap_eV": 2.414, "highest_filled_state_shares": {"O": 0.95, "Si": 0.0, "Hf": 0.05, "Po": 0.0, "Dy": 0.0}, "lowest_empty_state_shares": {"O": 0.47, "Si": 0.0, "Hf": 0.04, "Po": 0.49, "Dy": 0.0}, "threshold_shift_V": -1.322, "largest_force_left_eV_per_angstrom": 0.301, "dopants": {"Dy": {"effective_coordination_number": 4.96, "oxygen_bond_angstrom": 2.279, "share_of_its_oxygens_on_Si": 0.45, "share_of_its_oxygens_on_Hf": 0.73}, "Po": {"effective_coordination_number": 3.49, "oxygen_bond_angstrom": 2.062, "share_of_its_oxygens_on_Si": 0.33, "share_of_its_oxygens_on_Hf": 0.57}}, "Si_O_Si_bridges": 42, "oxygens_on_one_Si": 12, "O_O_bonds": 0}, "structure_from_the_learned_potentials": {"cell_angstrom": [10.5, 10.5, 30.0], "elements": "O Si O Si O O Si Si O Si O Si O O O O Si O O O O Si Si O O O Si O O O O O Si O O O O Si O O O O Si O O Si Si Si O O O Si O O Si O O O O O O Si Si O O O O O Si Si Si Si O Hf O O Hf O O O Hf Hf O O O Hf O Hf O Hf O O Hf O O O O Hf O O O O O Hf Hf O O Hf Hf O O Hf Hf O Hf O O Hf O O O O O O O O Hf O Hf O Hf O O O O O O Hf O O O Hf Hf Hf Po Po Po O Po O O O O O Dy O O O O O O Dy Po Po O O O", "tags": "00111000011111000101011110011001010101110110101111110011011000000000001111222222211212111121222212111111212122222222212111122221112212121111211111111111111111111111111", "positions_angstrom": [[10.264, 2.8, 5.572], [2.263, 7.018, 7.117], [2.04, 5.609, 10.747], [2.898, 1.144, 17.303], [4.102, 7.158, 11.035], [3.798, 2.827, 8.362], [10.419, 5.594, 7.612], [8.931, 3.667, 6.081], [3.517, 6.931, 6.114], [5.323, 7.863, 11.852], [6.941, 0.707, 10.425], [4.359, 3.538, 9.686], [7.131, 2.578, 12.17], [2.159, 6.848, 14.147], [2.628, 7.058, 8.697], [5.298, 7.05, 7.938], [6.586, 6.3, 8.53], [4.101, 1.341, 13.473], [7.691, 7.498, 8.595], [8.895, 6.927, 10.828], [1.378, 5.684, 6.934], [0.3, 1.943, 11.7], [8.37, 3.446, 12.856], [8.636, 2.711, 9.926], [10.38, 0.886, 10.57], [4.754, 1.205, 6.42], [3.985, 2.627, 6.757], [3.721, 6.218, 17.311], [9.144, 2.371, 19.614], [5.816, 10.239, 8.391], [1.142, 0.468, 6.203], [4.059, 2.322, 17.424], [9.658, 3.0, 8.643], [3.435, 3.383, 11.061], [2.437, 2.69, 6.209], [1.942, 4.349, 13.1], [10.167, 6.987, 8.389], [7.626, 6.074, 11.321], [4.232, 5.118, 9.38], [9.622, 2.417, 12.7], [7.506, 3.908, 5.295], [1.797, 9.472, 14.115], [5.637, 10.293, 10.024], [3.308, 9.922, 7.513], [9.209, 9.223, 14.081], [5.055, 7.336, 6.35], [0.337, 9.923, 10.039], [9.076, 7.645, 9.392], [6.701, 5.69, 10.033], [4.224, 0.358, 10.523], [9.448, 9.15, 9.771], [2.029, 4.193, 11.492], [1.452, 8.335, 6.609], [1.031, 9.946, 8.609], [3.274, 6.304, 9.951], [1.376, 5.004, 15.8], [5.306, 8.948, 6.127], [1.331, 9.289, 11.143], [5.877, 3.065, 9.95], [5.923, 6.235, 5.485], [10.247, 4.506, 8.795], [1.723, 9.815, 7.188], [6.281, 4.722, 6.056], [6.855, 5.044, 7.546], [4.933, 3.802, 6.128], [8.547, 2.899, 7.464], [9.44, 5.187, 6.391], [0.447, 2.175, 8.057], [0.943, 2.064, 6.488], [4.836, 10.209, 7.085], [2.266, 5.27, 14.453], [7.175, 2.279, 10.523], [3.698, 0.212, 16.224], [1.744, 6.271, 17.421], [0.677, 6.232, 24.642], [0.672, 8.674, 24.703], [9.427, 2.286, 24.28], [2.423, 6.281, 22.683], [4.173, 6.231, 24.64], [2.424, 1.034, 22.699], [2.423, 7.527, 24.272], [0.329, 8.069, 14.961], [9.569, 6.53, 14.223], [9.424, 9.006, 22.89], [10.285, 9.679, 16.392], [5.926, 2.286, 24.281], [6.163, 5.157, 18.763], [5.773, 0.905, 20.552], [3.8, 4.657, 14.764], [2.534, 3.922, 20.419], [5.921, 6.285, 22.682], [5.928, 9.734, 15.694], [0.676, 4.868, 23.165], [2.424, 3.752, 22.884], [7.675, 8.674, 24.705], [0.675, 3.43, 24.699], [7.567, 10.488, 21.007], [9.424, 7.53, 24.273], [10.068, 7.08, 16.653], [5.636, 2.78, 15.209], [1.879, 8.036, 16.446], [1.202, 2.278, 20.021], [6.51, 2.665, 20.392], [9.716, 5.993, 20.335], [4.174, 10.12, 23.181], [0.698, 10.312, 21.115], [9.427, 6.282, 22.686], [0.231, 3.043, 18.401], [7.676, 10.122, 23.183], [5.926, 3.756, 22.886], [7.676, 0.988, 24.658], [2.425, 2.284, 24.281], [0.674, 10.12, 23.182], [9.428, 3.752, 22.882], [7.678, 4.868, 23.162], [0.678, 0.987, 24.658], [4.172, 8.672, 24.701], [9.421, 0.647, 20.523], [4.176, 0.986, 24.656], [4.185, 10.223, 21.079], [4.168, 5.073, 20.956], [9.43, 4.703, 18.729], [6.68, 2.784, 17.54], [5.926, 9.01, 22.894], [7.678, 3.431, 24.696], [5.925, 1.038, 22.699], [5.924, 7.528, 24.272], [7.72, 8.405, 17.509], [9.632, 8.369, 18.254], [9.728, 10.21, 18.884], [4.174, 4.868, 23.164], [2.423, 9.006, 22.89], [7.735, 5.128, 20.913], [9.425, 1.033, 22.7], [0.602, 6.985, 19.048], [7.673, 6.233, 24.636], [5.718, 7.884, 19.858], [2.464, 0.68, 20.52], [0.794, 4.859, 21.076], [8.74, 7.604, 19.865], [4.174, 3.429, 24.697], [5.677, 1.296, 16.615], [5.894, 6.045, 20.516], [7.557, 3.641, 19.103], [10.122, 1.035, 15.607], [2.797, 10.287, 12.302], [7.304, 9.877, 14.115], [6.862, 5.794, 15.932], [8.824, 5.358, 15.691], [2.716, 0.24, 18.625], [8.187, 3.766, 14.385], [5.89, 0.131, 18.493], [0.817, 3.287, 10.956], [1.423, 1.794, 16.976], [5.17, 4.625, 16.78], [5.996, 8.879, 10.773], [8.32, 4.793, 11.986], [3.756, 2.28, 20.523], [1.49, 1.358, 12.61], [6.553, 6.847, 12.289], [4.77, 8.579, 13.194], [3.518, 8.65, 15.172], [5.83, 8.596, 17.949], [4.786, 3.179, 13.449], [7.904, 0.883, 15.352], [1.843, 4.389, 18.581], [9.482, 2.41, 16.933]]}, "structure_after_r2SCAN": {"cell_angstrom": [10.5, 10.5, 30.0], "elements": "O Si O Si O O Si Si O Si O Si O O O O Si O O O O Si Si O O O Si O O O O O Si O O O O Si O O O O Si O O Si Si Si O O O Si O O Si O O O O O O Si Si O O O O O Si Si Si Si O Hf O O Hf O O O Hf Hf O O O Hf O Hf O Hf O O Hf O O O O Hf O O O O O Hf Hf O O Hf Hf O O Hf Hf O Hf O O Hf O O O O O O O O Hf O Hf O Hf O O O O O O Hf O O O Hf Hf Hf Po Po Po O Po O O O O O Dy O O O O O O Dy Po Po O O O", "tags": "00111000011111000101011110011001010101110110101111110011011000000000001111222222211212111121222212111111212122222222212111122221112212121111211111111111111111111111111", "positions_angstrom": [[10.264, 2.8, 5.572], [2.263, 7.018, 7.117], [2.225, 5.481, 10.834], [3.859, 0.507, 17.279], [4.198, 7.174, 10.909], [3.798, 2.827, 8.362], [10.419, 5.594, 7.612], [8.931, 3.667, 6.081], [3.517, 6.931, 6.114], [5.437, 7.841, 11.724], [7.104, 0.657, 10.357], [4.507, 3.515, 9.626], [7.257, 2.502, 12.123], [2.864, 6.395, 14.135], [2.628, 7.058, 8.697], [5.298, 7.05, 7.938], [6.586, 6.3, 8.53], [3.797, 0.964, 13.778], [7.691, 7.498, 8.595], [8.926, 6.904, 10.818], [1.378, 5.684, 6.934], [0.414, 1.831, 11.777], [8.445, 3.409, 12.862], [8.742, 2.697, 9.95], [10.423, 0.825, 10.622], [4.754, 1.205, 6.42], [3.985, 2.627, 6.757], [4.645, 5.691, 17.247], [10.138, 1.777, 19.514], [5.816, 10.239, 8.391], [1.142, 0.468, 6.203], [4.998, 1.7, 17.387], [9.658, 3.0, 8.643], [3.71, 3.297, 11.039], [2.437, 2.69, 6.209], [2.382, 3.996, 13.15], [10.167, 6.987, 8.389], [7.672, 6.03, 11.305], [4.31, 5.094, 9.315], [9.757, 2.475, 12.702], [7.506, 3.908, 5.295], [2.286, 9.053, 14.18], [5.771, 10.264, 10.027], [3.308, 9.922, 7.513], [9.919, 8.567, 13.998], [5.055, 7.336, 6.35], [0.357, 9.863, 10.052], [9.077, 7.644, 9.386], [6.729, 5.671, 10.027], [4.453, 0.321, 10.737], [9.436, 9.148, 9.766], [2.312, 4.031, 11.532], [1.452, 8.335, 6.609], [1.031, 9.946, 8.609], [3.33, 6.255, 9.911], [2.113, 4.547, 15.859], [5.306, 8.948, 6.127], [1.318, 9.137, 11.115], [6.026, 3.013, 9.824], [5.923, 6.235, 5.485], [10.247, 4.506, 8.795], [1.723, 9.815, 7.188], [6.281, 4.722, 6.056], [6.855, 5.044, 7.546], [4.933, 3.802, 6.128], [8.547, 2.899, 7.464], [9.44, 5.187, 6.391], [0.447, 2.175, 8.057], [0.943, 2.064, 6.488], [4.836, 10.209, 7.085], [2.914, 4.821, 14.478], [7.285, 2.23, 10.484], [4.638, -0.422, 16.181], [2.683, 5.698, 17.474], [1.741, 5.517, 24.558], [1.736, 7.959, 24.62], [10.491, 1.571, 24.197], [3.487, 5.566, 22.599], [5.236, 5.516, 24.556], [3.488, 0.319, 22.615], [3.487, 6.812, 24.188], [0.961, 7.473, 14.992], [10.28, 5.907, 14.229], [10.487, 8.291, 22.806], [11.0, 9.107, 16.354], [6.99, 1.571, 24.197], [7.092, 4.476, 18.697], [6.871, 0.144, 20.469], [4.433, 4.108, 14.705], [3.566, 3.26, 20.38], [6.984, 5.57, 22.599], [6.885, 9.191, 15.466], [1.74, 4.153, 23.081], [3.488, 3.037, 22.8], [8.739, 7.959, 24.622], [1.738, 2.715, 24.616], [8.677, 9.825, 20.908], [10.488, 6.815, 24.19], [10.69, 6.489, 16.659], [6.194, 1.925, 14.939], [2.582, 7.448, 16.448], [2.186, 1.602, 19.939], [7.479, 1.925, 20.151], [10.681, 5.319, 20.304], [5.238, 9.405, 23.098], [1.758, 9.633, 21.044], [10.491, 5.567, 22.603], [1.228, 2.462, 18.352], [8.739, 9.407, 23.1], [6.99, 3.041, 22.802], [8.739, 0.273, 24.574], [3.489, 1.568, 24.198], [1.738, 9.405, 23.098], [10.492, 3.037, 22.798], [8.742, 4.153, 23.079], [1.742, 0.272, 24.574], [5.236, 7.957, 24.618], [10.53, 0.093, 20.481], [5.239, 0.271, 24.573], [5.24, 9.54, 20.98], [5.22, 4.41, 20.863], [10.409, 4.101, 18.623], [7.618, 2.298, 17.273], [6.989, 8.295, 22.81], [8.742, 2.716, 24.612], [6.989, 0.323, 22.615], [6.987, 6.813, 24.188], [8.635, 8.048, 17.532], [10.489, 7.774, 18.3], [10.79, 9.597, 18.877], [5.238, 4.153, 23.081], [3.487, 8.292, 22.807], [8.742, 4.395, 20.803], [10.489, 0.318, 22.617], [1.514, 6.398, 19.036], [8.736, 5.518, 24.552], [6.632, 7.207, 19.656], [3.51, 0.012, 20.459], [1.778, 4.163, 20.986], [9.595, 6.885, 19.842], [5.238, 2.714, 24.614], [6.625, 0.725, 16.543], [6.926, 5.415, 20.436], [8.527, 2.989, 18.961], [11.084, 0.46, 15.604], [2.841, 10.023, 12.366], [8.203, 9.516, 13.956], [7.605, 5.63, 16.181], [9.459, 4.89, 15.747], [3.696, -0.448, 18.556], [8.183, 3.726, 14.388], [6.795, -0.498, 18.359], [1.11, 3.095, 11.035], [2.384, 1.146, 16.931], [6.066, 4.104, 16.726], [6.178, 8.808, 10.659], [8.343, 4.76, 11.99], [4.734, 1.634, 20.464], [1.39, 1.013, 12.766], [6.614, 6.822, 12.28], [4.854, 8.608, 13.006], [4.125, 8.213, 15.094], [6.737, 7.945, 17.796], [4.995, 2.475, 13.456], [8.854, 0.458, 15.2], [2.86, 3.784, 18.536], [10.457, 1.904, 16.844]]}, "notes_on_the_results": {"known_limit": "Where our DFT code holds a lanthanide's 4f shell in the core, it uses pslibrary's PAW files with an added f projector. That projector was set by agreement with VASP, so a repeat in VASP isn't wholly independent. "}, "run_times": ["melt and quench of 2 cells with the learned potential PET-MAD, 64 runs (167 atoms): 2,096 to 4,806 s each on 4 vCPUs (AMD EPYC, Intel Xeon).", "r²SCAN relaxation in our DFT code, 128 runs (167 atoms): 538 to 2,374 s each on 16 vCPUs (AMD EPYC, Intel Xeon).", "HSE06 single point in our DFT code, 4 runs (167 atoms): 766 to 1,958 s each on 16 vCPUs (AMD EPYC, Intel Xeon)."]}